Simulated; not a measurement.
{"formula": "Li5Cu4P6", "space_group": "Immm", "property": "electric field gradients and quadrupole couplings", "method": {"name": "r²SCAN", "program": "dft", "known_error": "In our tests on 74 crystals, 83 quadrupole couplings of various elements lay typically 10% from the measured ones, and within 25% four times in five, though small ones can be far off."}, "notes": ["The gradients are for atoms at rest. Vzz is the tensor's principal value of largest size. A coupling is the size of eQVzz/h, for the isotope's tabulated quadrupole moment Q (Stone, IAEA, INDC(NDS)-0833, 2021). A site's number counts its element's sites in the structure's order."], "caution": "Some of these results are doubtful; see the notes after them.", "values": {"sites": {"Li1": {"Vzz_1e21_V_per_m2": -0.02}, "Li2": {"Vzz_1e21_V_per_m2": 0.05, "asymmetry": 0.22, "isotope": "7Li", "quadrupole_coupling_size_MHz": 0.044, "highest_NQR_line_MHz": 0.022}, "Li3": {"Vzz_1e21_V_per_m2": -0.03}, "Cu": {"Vzz_1e21_V_per_m2": -1.79, "asymmetry": 0.98, "isotope": "63Cu", "quadrupole_coupling_size_MHz": 9.53, "highest_NQR_line_MHz": 5.48}, "P1": {"Vzz_1e21_V_per_m2": 5.8, "asymmetry": 0.04}, "P2": {"Vzz_1e21_V_per_m2": 5.0, "asymmetry": 0.08}}}, "structure": {"cell": {"a": 3.851, "b": 8.664, "c": 12.643}, "sites": [["Li", "2a", 0, 0, 0], ["Li", "4h", 0, 0.1735, 0.5], ["Li", "4i", 0, 0, 0.2791], ["Cu", "8l", 0, 0.2674, 0.1736], ["P", "4j", 0.5, 0, 0.4144], ["P", "8l", 0, 0.3753, 0.3501]], "relaxed_in": "r²SCAN", "starting_structure": "a calculated one from the Materials Project"}, "ground_state": {"method": "r²SCAN", "program": "dft", "energy_above_hull_meV_per_atom": 0, "magnetic_order": "none"}, "notes_on_the_results": {"notes": ["At Cu, a coarser mesh of k-points changes the gradient by 5%.", "By Löwdin's projections, Cu's d orbitals hold 9.72 electrons, and dxy + dx²−y² − (dxz + dyz)/2 − dz² is +0.01, with z along the axis of Vzz. These counts move charge from anions to cations, so they compare only between sites with like neighbours, and to about 0.03 electron. A positive imbalance makes Vzz more positive, but uneven p orbitals, which aren't counted, often outweigh it.", "At Li1, Li2, Li3, P1 and P2, a coarser mesh of k-points may change the gradient by up to a quarter, or by 0.04 × 10²¹ V/m² where it is small.", "At Li1 the asymmetry comes out as 0.56, and 7Li's coupling and highest NQR line as 0.015 and 0.008 MHz. Only Vzz is given as a value, and it shows only that the gradient is near zero, since in a metal so small a one may be mostly the k-mesh's noise.", "At Li3 the asymmetry comes out as 0.10, and 7Li's coupling and highest NQR line as 0.032 and 0.016 MHz. Only Vzz is given as a value, and it shows only that the gradient is near zero, since in a metal so small a one may be mostly the k-mesh's noise.", "Where the asymmetry is near 1, Vzz's sign and axis say little."]}, "run_times": {"this_property": ["r²SCAN single point with electric field gradients, 2 runs (15 atoms): 10 s (432 k-points) and 22 s (1,080 k-points) on 16 vCPUs (Intel Xeon).", "r²SCAN single point (15 atoms, 432 k-points): 38 s on 16 vCPUs (Intel Xeon).", "Together these used 19 vCPU-minutes."]}}